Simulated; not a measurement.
{"formula": "CaPd4Si3", "space_group": "P4/mmm", "property": "Bader charges", "method": {"name": "r²SCAN, with Bader's analysis of the density", "program": "our DFT code", "known_error": "In our tests on over 100 crystals, our DFT code's and VASP's mean charges of an element differed by 0.01 e in the median, and by about 0.3 e at most, in perchlorates, where our DFT code's match a calculation with all the electrons."}, "notes": ["Sites are numbered by element in the order of the structure's list, and are given only where an element's atoms differ by 0.05 e or more.", "A Bader charge is not an oxidation state: in a salt it's usually smaller, and in an alloy it also counts how the atoms share the space.", "Our own script averages the atoms' charges, and gives any maximum of the density on a bond between two like atoms of a non-metal or metalloid to those atoms.", "Electrons between the atoms, as in an electride, count as an atom's unless the density has a maximum there."], "structure": {"cell": {"a": 4.104, "c": 7.84}, "sites": [["Ca", "1a", 0, 0, 0], ["Pd", "4i", 0, 0.5, 0.319], ["Si", "1b", 0, 0, 0.5], ["Si", "2h", 0.5, 0.5, 0.1523]], "relaxed_in": "r²SCAN", "starting_structure": "a calculated one from the Alexandria database"}, "values": {"mean_charges_e": {"Ca": 1.42, "Pd": -0.61, "Si": 0.34}, "charges_of_unlike_sites_e": {"Si1": 0.72, "Si2": 0.16}, "mean_basin_volumes_Å3": {"Ca": 12.8, "Pd": 18.9, "Si": 14.6}}, "ground_state": {"method": "r²SCAN", "program": "our DFT code", "energy_above_hull_meV_per_atom": 23, "magnetic_order": "none"}, "run_times": {"this_property": ["Our DFT code, r²SCAN single point with Bader charges (8 atoms, 648 k-points): 23 s on 4 vCPUs (AMD EPYC)."]}}